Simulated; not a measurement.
{"property": "adsorption energy", "adsorbate": "Cl", "adsorbate_name": "chlorine atom", "adsorbate_formula": "Cl", "surface": "amorphous SiO₂ with 4.1 OH per nm²", "series": ["Adsorption of single atoms on amorphous SiO₂ with 4.1 OH per nm², changing the element", "Adsorption of Cl on hydroxylated amorphous oxides, changing the oxide", "Adsorption of Cl on hydroxylated SiO₂, changing its form and face", "Adsorption of Cl on the metals, nitrides and oxides that meet in selective deposition, changing the surface", "Adsorption of Cl on amorphous SiO₂, changing how the surface is ended"], "definition": "The energy of the slab with one adsorbate, less those of the relaxed clean slab and the free adsorbate, so that a negative one means binding. It has no zero-point, thermal or spin–orbit term.", "method": "Plane-wave PAW DFT, with a dipole correction and Gaussian smearing of 0.01 eV, extrapolated to none. r²SCAN+rVV10 relaxed the slabs at a cutoff of 570 eV with the Γ point. rev-vdW-DF2, RPBE-D3, HSE06-D3 and ωB97M-V are self-consistent single points on those structures, at 510 eV (570 for ωB97M-V). D3 is the dftd3 library's, with zero damping for RPBE and Becke–Johnson damping for HSE06. The free adsorbate is in a box, at Γ. The DFT code's cutoffs are the middle of a smooth edge, and its single points have its search for lower electronic states. Its runs with the adsorbate are spin-polarised, with the total moment held.", "slab": "The slab was cut from a glass that the learned potential PET-MAD-S 1.6 quenched from the melt, and that r²SCAN+rVV10 relaxed to zero stress. Its lower part is held, and the cut bonds there are capped with H or OH. That potential chose which silanols to condense, and annealed the top, and r²SCAN+rVV10 then chose among several forms. Its cell has 60 O, 29 Si and 12 H, and one adsorbate on one side, which is 0.69 per nm².", "search": "The learned potential PET-MAD with D3 proposed poses from 64 starts and 8 further moves. DFT took a few steps in 11 trials, and went on to relax 5. The search didn't look for reactions with the surface or for sites beneath it, which may lie lower. Starts were put in contact, so a barrier may lie between the gas and a structure here.", "known_errors": "Against 14 measured energies of small molecules on hydroxylated silica, r²SCAN+rVV10 failed our check. It missed them by 0.51 eV on average (95% of their mean), mostly binding too strongly, and changes between like cases by 0.30 eV (326%). The other methods' errors in the energies were 83% in rev-vdW-DF2, 78% in RPBE-D3, 101% in HSE06-D3 and 93% in ωB97M-V. All but one of those cases set a powder against the best site of a small patch of glass, which has deep hollows and strained Si. They leave out additions across a Si–O bond, by a rule made after the first results. On quartz, the one crystal, r²SCAN+rVV10's error was 5%. None of those adsorbates had Cl. In 76 adsorptions of molecules on silicon and, less often, its oxide and nitride, mostly weak ones, the mean differences from our values corrected to CCSD(T) were 8% (0.05 eV) for r²SCAN+rVV10, 10% for rev-vdW-DF2, 12% for ωB97M-V, 15% for RPBE-D3 and 17% for HSE06-D3. In 70 random cases, two searches that were at least as thorough as this one differed by over 0.05 eV in five (by up to 1.2 eV, or about 50%), and in a sixth only one of them found a minimum with the molecule whole. So a lower structure is missed in a few per cent or more. In 25 cases, 1.3 to 2 times the area moved the energy by 0.02 eV on average (1%), and 0.19 at most. In 27 cases on nine crystalline faces, a slab half as thick again moved it by 0.01 eV on average (1%) and 0.08 at most, but on rutile TiO₂(110) the thickness moved it by up to 0.3 eV (12%). ", "notes": ["This is one patch of 1.5 nm² of one glass, whose sites differ from each other and from other patches'. It has strained small rings, and hollows about 5 Å deep.", "The energies here count from a higher, metastable form."], "adsorption_energy_eV": {"r²SCAN+rVV10": -0.52, "rev-vdW-DF2": -0.59, "RPBE-D3": -0.47, "HSE06-D3": -0.41, "ωB97M-V": -0.21}, "agreement": "The 5 functionals agree on the sign. They span 0.38 eV, or 73% of r²SCAN+rVV10's value.", "the_same_from_half_of_Cl2_eV": {"r²SCAN+rVV10": 0.79, "rev-vdW-DF2": 0.82, "RPBE-D3": 0.83, "HSE06-D3": 0.9, "ωB97M-V": 1.04}, "in_r²SCAN+rVV10": {"geometry": {"about": "A bond here is a distance within 0.4 Å of the sum of two covalent radii, or 0.3 Å with H, and a partial one within about 0.7 Å.", "binding": "It is near enough to the surface's O for a long or partial bond. It accepts 2 hydrogen bonds.", "bonds_to_the_surface": {"adsorbate Cl to surface O (which had bonds to 1 H and 1 Si)": {"ang": [2.41]}}, "hydrogen_bonds_ang": [{"surface O–H···Cl": 2.32}, {"surface O–H···Cl": 2.35}], "height_of_its_lowest_Cl_over_the_outermost_O_ang": 1.16, "largest_move_in_the_slab_but_for_H_ang": {"O": 0.83}, "shortest_distance_to_its_periodic_images_ang": 12.04}, "parts_of_the_energy_eV": {"straining_the_slab": 0.27, "joining_the_two_in_those_shapes": -0.79}, "rVV10's_term_within_the_whole_eV": -0.08, "bader_charges_e": {"net_on_the_adsorbate's_atoms": -0.18, "at_its_closest_bonds_before_and_after": {"surface O (which had bonds to 1 H and 1 Si)": [-1.49, -1.34]}}, "shift_of_the_vacuum_level_on_adsorption_eV": 0.09, "moments_muB": {"free_adsorbate": 1.0, "clean_slab": 0.0, "slab_with_the_adsorbate": 1.0, "of_which_on_the_adsorbate_by_hirshfeld": 0.72}, "vibrations": {"about": "Harmonic and unscaled. The slab is fixed. Modes against the surface are rough, and those under 100 cm⁻¹ aren't listed.", "adsorbed_per_cm": [159, 103], "change_of_zero_point_energy_on_adsorption_eV": 0.02}, "other_relaxed_structures": [{"binding": "No atom of it is within bonding distance of the surface, and it has no ordinary hydrogen bond.", "energy_from_the_same_zero_eV": -0.49}], "structure": {"about": "In Å, from the slab's nearest atom, with z along the outward normal.", "cell_ang": [[12.048, 0.0, 0.0], [-0.184, 12.041, 0.0], [0.0, 0.0, 28.0]], "adsorbate": ["Cl -1.40 -1.50 1.09"], "nearest_atoms_of_the_slab": ["H 0.00 0.00 0.00", "H 0.01 -3.17 0.22", "O -3.49 -1.77 -0.07", "H -3.48 -0.78 -0.26", "O 0.23 -3.86 -0.41", "O 0.67 0.60 -0.34", "O -3.50 0.73 -0.48", "O -2.27 -3.73 -1.39", "Si -3.57 -2.75 -1.38", "Si -0.69 -3.94 -1.73", "H -4.09 1.09 0.19"]}}, "orbital_levels_from_the_vacuum_eV": {"about": "A thin slab's edges differ from a thick crystal's, and may be those of either face. An empty level within 1.2 eV of the vacuum is left out.", "r²SCAN+rVV10": {"clean_slab_over_the_whole_zone": {"highest_filled": -8.15, "lowest_empty": -1.94}, "free_adsorbate": {"highest_filled": -8.41, "lowest_empty": -7.13}, "with_the_adsorbate_on_the_mesh": {"highest_filled": -8.36, "lowest_empty": -6.53, "shares_of_those_on_the_adsorbate": [0.29, 0.69]}}, "HSE06": {"clean_slab_over_the_whole_zone": {"highest_filled": -9.09, "lowest_empty": -1.75}, "free_adsorbate": {"highest_filled": -9.18, "lowest_empty": -6.64}, "with_the_adsorbate_on_the_mesh": {"highest_filled": -9.19, "lowest_empty": -6.09, "shares_of_those_on_the_adsorbate": [0.72, 0.71]}}}, "runs_below": "They are those on the slab with its adsorbate, and any that ran out of memory. The references' had like inputs, and are left out with their warnings. The first steps were stopped after six on purpose, which the DFT code can call a failure.", "run_times": ["search for poses with the learned potential PET-MAD-S 1.6.0 and D3 (102 atoms): 920 s on 16 vCPUs (AMD EPYC).", "r²SCAN+rVV10 first steps from several poses in the DFT code, 3 runs (102 atoms): 370 to 698 s each on 8 vCPUs (AMD EPYC).", "r²SCAN+rVV10 relaxation, 5 runs (102 atoms): 113 to 449 s each on 8 vCPUs (AMD EPYC).", "r²SCAN+rVV10 forces at displaced structures, for vibrations, in the DFT code (102 atoms): 304 s on 8 vCPUs (AMD EPYC).", "r²SCAN+rVV10 single point, 2 runs (102 atoms): 83 to 220 s each on 8 vCPUs (AMD EPYC).", "rev-vdW-DF2 and RPBE single points (102 atoms): 127 s on 8 vCPUs (AMD EPYC).", "HSE06 single point (102 atoms): 21 s on one H200.", "ωB97M-V single point (102 atoms): 50 s on one H200."]}